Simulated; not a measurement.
{"formula": "C4H12CaO10", "space_group": "P-1", "property": "doping limits", "method": {"name": "r²SCAN+rVV10 supercells of the charged native defects, at one k-point, corrected for their size, and set against HSE06's band edges", "program": "VASP 6.6.1, with our DFT code for the band edges and the permittivity, and pydefect 0.10.1 for the correction", "known_error": "Where two crystals' limits differed by 0.75 eV or more, the one with the lower value had reached the higher measured carrier density in 26 of 26 p-type pairs, mostly against three oxides, and 36 of 47 n-type ones, and in wide gaps the limits can be too hopeful by 0.7 eV or more."}, "notes": ["A limit is the Fermi level at which the first of these native defects costs nothing, and says nothing of whether a dopant dissolves or is shallow.", "The remaining notes are on the crystal's structure and ground state.", "The gap in r²SCAN+rVV10 is typically 20 to 30% too narrow, by our tests."], "caution": "Some of these results are doubtful; see the notes after them.", "structure": {"cell": {"a": 6.097, "b": 8.205, "c": 10.229, "alpha": 94.67, "beta": 105.09, "gamma": 108.43}, "sites": [["Ca", "2i", 0.1491, 0.3026, 0.2263], ["H", "2i", 0.0217, 0.2542, 0.7937], ["H", "2i", 0.1827, 0.5112, 0.9313], ["H", "2i", 0.1804, 0.9419, 0.045], ["H", "2i", 0.2122, 0.8629, 0.6338], ["H", "2i", 0.2542, 0.7834, 0.0328], ["H", "2i", 0.2306, 0.0195, 0.4097], ["H", "2i", 0.2825, 1.008, 0.7668], ["H", "2i", 0.2636, 0.2613, 0.6283], ["H", "2i", 0.3315, 0.5265, 0.5684], ["H", "2i", 0.3881, 0.1937, 0.0352], ["H", "2i", 0.4726, 0.1715, 0.4435], ["H", "2i", 0.5122, 0.1589, 0.178], ["C", "2i", 0.0778, 0.369, 0.746], ["C", "2i", 0.1222, 0.6522, 0.3856], ["C", "2i", 0.3108, 0.3745, 0.7087], ["C", "2i", 0.488, 0.3566, 0.837], ["O", "2i", 0.1113, 0.8168, 0.004], ["O", "2i", 0.1185, 0.5232, 0.8348], ["O", "2i", 0.1834, 0.5222, 0.4091], ["O", "2i", 0.2168, 0.8818, 0.7303], ["O", "2i", 0.2129, 0.7997, 0.4636], ["O", "2i", 0.2978, 0.1417, 0.4013], ["O", "2i", 0.3272, 0.5137, 0.1003], ["O", "2i", 0.3541, 0.152, 0.1175], ["O", "2i", 0.416, 0.5319, 0.6668], ["O", "2i", 0.4336, 0.2099, 0.8752]], "relaxed_in": "r²SCAN+rVV10", "starting_structure": "a measured one from the Crystallography Open Database"}, "values": {"host_band_gap_eV": 6.14, "p_type_limit_above_valence_band_eV": null, "n_type_limit_below_conduction_band_eV": null, "growth_for_these_limits": "the one that needs the least gas", "are_only_lower_bounds": true}, "ground_state": {"method": "r²SCAN+rVV10", "program": "our DFT code", "energy_above_hull_meV_per_atom": 71, "magnetic_order": "none"}, "notes_on_the_results": {"notes": ["The limits are from vacancies of Ca, H, C and O; the vacancies of whole C₄H₄O₆ and H₂O groups; interstitial Ca, H, C and O; the antisites Ca on H, Ca on C, Ca on O, H on Ca, H on C, H on O, C on Ca, C on H, C on O, O on Ca, O on H and O on C. Of the sites of H, C and O, only three each were calculated. Net charges are in brackets, with any spin. The elements' usual charges are no guide here, so each is taken with its electrons paired at growing charges of both signs, up to one that is too great for it, and beyond 4 only as far as its ions' full charges lead. One that involves only Ca keeps its usual charge, though. Unpaired electrons are tried where one of those states has a level for them. A listed state needn't be the defect's stable one anywhere in the gap, and at a high charge may include carriers that the host traps beside it. A defect that rebuilds its bonds in a way that wasn't calculated may cost less, which would make a limit too hopeful. No group was calculated as an interstitial. The supercell has 108 atoms, and its images lie 8.5 Å apart. There, at one mean-value k-point, away from Γ, VASP relaxed 349 defect structures with PBEsol, and then, with r²SCAN+rVV10, each defect's best at each charge that it held. A relaxation stops, often at its first step in the second functional, once it is predicted to gain under 4 meV more in the first or 8 meV in the second, and that gain is counted. One that runs out of steps may have up to 50 meV left. The size correction (after Kumagai and Oba) uses a static permittivity of 4.1 to 4.8 by axis.", "Aligned by the mean electrostatic potential, HSE06's valence-band top lies 0.76 eV below r²SCAN+rVV10's, and its conduction-band bottom 0.57 eV above r²SCAN+rVV10's, whose gap is 4.81 eV with the supercell's settings. HSE06 can make a gap this wide too narrow, and both limits too hopeful. In our tests the limits were up to 0.7 eV too hopeful in main-group oxides and nitrides, and the gaps fell shortest in salts, while those of titanates and a tantalate were about right. The chemical potentials are bounded by the crystal's competing phases, calculated in our DFT code with r²SCAN+rVV10 at 0 K, and by H₂ and O₂ at 1000 K and 1 bar, with free energies from CODATA and the NIST-JANAF tables. Any lower form of its own formula is ignored. These energies put the crystal 71 meV per atom above its competing phases of other formulas, so it is taken as level with them, which narrows the chemical potentials' range or fixes them. No growth is in equilibrium with so unstable a crystal. Its own atoms' chemical potentials are on average 0.07 eV higher than those that are used, and one element's may be many times that, which could shift a limit either way.", "p-type limit: not settled, since the atoms didn't settle around the C vacancy (2+), the O vacancy (2+) and one form of H on C (+), which might pin first. The structures that did settle put it at 1.60 eV or more, counted from the valence-band top into the gap. With the Fermi level at that value, interstitial H (+) costs nothing. This is with chemical potentials, counted from the elements at 0 K, of −6.19 eV for Ca, −0.57 eV for H, 0.00 eV for C and −2.08 eV for O, in equilibrium with elemental C, solid CO₂ from the Materials Project, solid CaCO₃·6H₂O from the Materials Project and solid CaCO₃ from the Materials Project. By these energies the crystal can't form from H₂ and O₂ at 1000 K and 1 bar (−0.71 eV for H and −1.10 eV for O), so the growth that needs the least of those gases is taken, whether or not it is the best. For p-type doping it is usually the worst.", "In that growth, with the Fermi level at the valence-band top, the formation energies, in the order in which the donors would pin it, are −1.60 eV for interstitial H (+), −2.85 eV for the C₄H₄O₆ vacancy (2+), −2.14 eV for interstitial Ca (2+), −0.56 eV for Ca on H (+), −0.04 eV for H on O (+), 0.21 eV for interstitial C (2+), 0.47 eV for C on H (2+, spin 1/2), 0.63 eV for C on H (+), 2.70 eV for interstitial O (3+, spin 1/2), 2.26 eV for Ca on C (2+), 2.52 eV for O on H (2+, spin 1/2), 1.72 eV for H on C (+), 1.81 eV for interstitial C (+, spin 1/2), 5.35 eV for interstitial O (2+), 5.54 eV for O on C (2+), 3.60 eV for interstitial O (+, spin 1/2), 4.09 eV for the H vacancy (+), 4.10 eV for O on H (+) and 5.33 eV for O on C (+, spin 1/2). Where a defect costs more at a greater charge, by these energies it never takes that charge with the Fermi level in the gap. For a lower form of the H vacancy (+), a lower form of interstitial C (2+), interstitial C (4+), a lower form of Ca on C (2+), Ca on C (4+), Ca on C (3+), Ca on O (2+), Ca on O (4+), H on Ca (+), H on Ca (3+), H on C (3+), a lower form of H on O (+), C on Ca (2+), C on Ca (4+), a lower form of C on H (+), C on H (3+), C on O (2+), O on Ca (2+), O on Ca (4+), a lower form of O on H (+), a lower form of O on C (2+) and O on C (4+) there is only a rough estimate from PBEsol, by which each would pin the Fermi level later. Interstitial H (+) has 1 O at 1.04 Å, and 2 O atoms have moved 0.8 to 1.1 Å off their sites.", "n-type limit: not settled, since the atoms didn't settle around the Ca vacancy (2−), H on Ca (−), one form of O on C (2−) and O on C (−), which might pin first. The structures that did settle put it at 1.97 eV or more, counted from the conduction-band bottom into the gap. With the Fermi level at that value, the H vacancy (−) costs nothing. This is in the same growth.", "In that growth, with the Fermi level at the conduction-band bottom, the formation energies, in the order in which the acceptors would pin it, are −1.97 eV for the H vacancy (−), −1.29 eV for H on C (−), −2.28 eV for the C vacancy (2−), −0.97 eV for interstitial H (−), −1.65 eV for interstitial O (2−), −1.01 eV for O on C (2−), −0.28 eV for interstitial O (−, spin 1/2), −0.63 eV for the C vacancy (3−, spin 1/2), −0.12 eV for interstitial C (2−), 0.60 eV for the C vacancy (4−), 0.74 eV for C on H (3−, spin 1), 1.16 eV for C on O (2−), 3.12 eV for Ca on C (3−, spin 1/2), 1.06 eV for interstitial C (−, spin 1/2), 1.12 eV for O on H (−), 2.32 eV for C on Ca (2−), 4.64 eV for Ca on C (4−), 2.62 eV for the O vacancy (2−), 2.21 eV for the O vacancy (−, spin 1/2), 2.39 eV for C on O (−, spin 1/2) and 3.86 eV for C on H (−). Where a defect costs more at a greater charge, by these energies it never takes that charge with the Fermi level in the gap. For a lower form of the C vacancy (2−), a lower form of the C vacancy (4−), the C vacancy (−), the O vacancy (4−), the C₄H₄O₆ vacancy (−), interstitial H (3−), a lower form of interstitial C (2−), interstitial C (4−), Ca on H (−), Ca on H (3−), Ca on C (2−), a lower form of Ca on C (4−), Ca on O (2−), Ca on O (4−), H on Ca (2−), H on C (3−), H on O (−), H on O (3−), a lower form of C on Ca (2−), C on Ca (4−), C on Ca (−), a lower form of C on H (−), a lower form of C on O (2−), C on O (4−), O on Ca (2−), O on Ca (4−), O on H (3−), O on C (4−) and O on C (6−) there is only a rough estimate from PBEsol, by which each would pin the Fermi level later. Around the H vacancy (−), its nearest O (at first 0.98 Å away) moves about 0.15 Å outwards, and one H and one O have formed a bond of 1.02 Å.", "The H vacancy (3+), the C vacancy (4+), the C vacancy (3+), the O vacancy (4+), the O vacancy (3+), the C₄H₄O₆ vacancy (4+), the C₄H₄O₆ vacancy (3+), the H₂O vacancy (2+), the H₂O vacancy (+), interstitial H (3+), interstitial O (4+), Ca on H (3+), Ca on H (2+), H on O (3+), H on O (2+), C on O (4+), C on O (3+) and O on H (3+) are left out, since each doesn't hold that charge here, and takes electrons from the valence band or from distant atoms. The H vacancy (3−), the H vacancy (2−), the C₄H₄O₆ vacancy (2−), the H₂O vacancy (2−), the H₂O vacancy (−), interstitial O (4−) and H on Ca (3−) are left out, since each doesn't hold that charge here, and gives electrons to the conduction band or to distant atoms. The H vacancy (2+), interstitial H (2+) and Ca on C (+) are left out, since each gave no energy, so a limit may in truth lie deeper in the gap. Whether a defect holds a charge was tested only in PBEsol or r²SCAN, so a state that is left out might be held with the Fermi level between r²SCAN's band edge and HSE06's. One of the runs for each of the C vacancy (4+), Ca on C (4+), H on C (3+), O on C (2+), interstitial C (4−), H on C (3−), C on H (3−, spin 1) and O on Ca (4−) gave no usable energy, so a cheaper form may have been missed. A hole or an electron in a wide orbital that is made of a band's own states is taken to move with that band's edge from r²SCAN to HSE06. The formation energies above include that change, which is 1.53 eV for the H vacancy (+), 1.53 eV for interstitial O (2+) and 0.76 eV for O on H (2+, spin 1/2).", "The remaining notes are on the crystal's structure and ground state.", "Its volume ends 5% smaller than in the measured structure from which it began. The calculation leaves out thermal and zero-point expansion."]}, "run_times": {"this_property": ["Our DFT code, r²SCAN single point, 2 runs (54 atoms): 11 s (24 k-points) and 20 s (90 k-points) on 16 vCPUs (AMD EPYC).", "Our DFT code, r²SCAN single point with band energies, 3 runs (54 atoms, 24 k-points): from 12 s (bands at 15 k-points) to 31 s (bands at 114 k-points) on 16 vCPUs (AMD EPYC), summing to 57 s.", "Our DFT code, HSE06 single point with band energies (54 atoms, 12 k-points, bands at 2 k-points): 2.6 min on 16 vCPUs (AMD EPYC).", "Our DFT code, r²SCAN single point with band energies (54 atoms, 60 k-points, bands at 4 k-points): 13 s on 16 vCPUs (AMD EPYC).", "Our DFT code, r²SCAN DFPT Γ-point phonons, permittivity and Born charges with their ground state (54 atoms, 24 k-points, further k-points of its own for the field's response): 2.2 min on 16 vCPUs (AMD EPYC).", "pydefect, finite-size charge corrections, 388 runs: 2 to 4 s each on 4 vCPUs, summing to 16 min.", "Our DFT code, r²SCAN DFPT permittivity and Born charges with their ground state (54 atoms, 24 k-points, further k-points of its own for the field's response): 29 s on 16 vCPUs (Intel Xeon).", "Our DFT code, RPA@r²SCAN dielectric matrix at one q-point with its ground state (54 atoms, 2 k-points, 1,924 empty bands, 150 eV screening cutoff): 80 s on 16 vCPUs (AMD EPYC).", "Our DFT code, DD-RSH-CAM single point (54 atoms, 12 k-points): 2.2 min on 16 vCPUs (Intel Xeon).", "Our DFT code, DD-RSH-CAM's screened stand-in single point with band energies (54 atoms, 12 k-points, bands at 2 k-points): 2.2 min on 16 vCPUs (AMD EPYC).", "Its runs, timed or not, include those on the perfect crystal, and any on an element, but not those behind its hull of competing phases."]}}